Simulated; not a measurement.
{"formula": "Fe2PdAl3", "space_group": "P4/mmm", "property": "altermagnetism and spin splitting", "method": {"name": "r²SCAN", "program": "dft", "known_error": "Its classing of a given order agreed with a second analysis for all 137 antiferromagnets in our tests, so it is as sure as the calculated order and structure."}, "notes": ["The remaining notes are on the crystal's structure and ground state.", "r²SCAN puts the magnetic metals Cr, Fe and Co too low in energy beside many of their compounds, so one that has been made can seem unstable, most of all where that element is among its competing phases.", "r²SCAN can give a metal moments that are too large, or that the real one lacks, and can choose the wrong order."], "values": {"is_altermagnet": false, "largest_spin_moment_within_a_sphere_μB": 1.93}, "structure": {"cell": {"a": 2.971, "c": 8.757}, "sites": [["Fe", "2g", 0, 0, 0.3429], ["Pd", "1a", 0, 0, 0], ["Al", "1d", 0.5, 0.5, 0.5], ["Al", "2h", 0.5, 0.5, 0.1839]], "relaxed_in": "r²SCAN", "starting_structure": "a calculated one from the Alexandria database"}, "ground_state": {"method": "r²SCAN", "program": "dft", "energy_above_hull_meV_per_atom": 49, "magnetic_order": "antiferromagnetic"}, "notes_on_the_results": {"notes": ["In the calculated order, spins are parallel out to 2.75 Å, and opposed in all of the Fe–Fe pairs at 2.97 Å and in all at 4.05 Å. The real crystal's pattern can be another.", "It isn't an altermagnet, since a translation takes one spin's atoms to the other's, which makes the two spins' bands the same at every k-point. None of the orders that were searched is one."]}}